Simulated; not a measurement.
{"series": "The ions of TaCl₃₋ₙBrₙ, in the gas", "what_changes": "the number of Cl ligands that Br replaces, n", "about": "These values are gathered from the members' own records, and the series may have further members that aren't given here. A pair of members is compared in the methods that have both. The methods disagree on it if two put it in opposite orders, each by more than any stated margin, and it's otherwise too close to tell if one is within that margin. Signs are counted likewise. A percentage is null where the mean size is within the margin. Agreement between methods doesn't show that they're right.", "quantities": [{"quantity": "the vertical ionisation energy, in eV", "methods_and_checks": ["Single points in PySCF, in a triple-zeta basis with diffuse functions (quadruple zeta for CCSD(T)), on ωB97X-D3(BJ) structures, with a shared spin–orbit shift and, unless the value is vertical, zero-point energy. A member may never have been made. The check that follows covers only the members that are marked as within it. On 24 measured vertical ionisation energies of transition metals' compounds (d⁰ and d¹⁰ halides and oxides, metallocenes and two carbonyls), ωB97M-V is off by a mean of 0.22 eV (2.3%), which passes the limit of 5% that was set beforehand, as do its trends."], "members": [{"member": "TaCl3", "note": "The methods disagree on the spin of TaCl3: the triplet is lower in PBE0-D3(BJ), by up to 0.03 eV. The relaxed TaCl3 is taken as the singlet in every method. In ωB97M-V, TaCl3 is a mixture of spins (⟨S²⟩ is 0.43, against 0.00 for a pure singlet), and no energy is corrected for that.", "ωB97M-V": 7.82, "PBE0-D3(BJ)": 7.65, "r²SCAN-D4": 7.6, "B2GP-PLYP-D3(BJ)": 7.61, "CCSD(T)": 7.68}, {"member": "TaCl2Br", "note": "The methods disagree on the spin of TaCl2Br: the singlet is lower in ωB97M-V, by up to 0.04 eV. The relaxed TaCl2Br is taken as the triplet in every method.", "ωB97M-V": 7.75, "PBE0-D3(BJ)": 7.68, "r²SCAN-D4": 7.56, "B2GP-PLYP-D3(BJ)": 7.53, "CCSD(T)": 7.6}, {"member": "TaClBr2", "note": "The methods disagree on the spin of TaClBr2: the singlet is lower in ωB97M-V, by up to 0.02 eV. The relaxed TaClBr2 is taken as the triplet in every method.", "ωB97M-V": 7.67, "PBE0-D3(BJ)": 7.58, "r²SCAN-D4": 7.46, "B2GP-PLYP-D3(BJ)": 7.42, "CCSD(T)": 7.5}], "agreement": {"margin": 0.05, "all methods": {"on_each_member's_sign": {"agree": 3, "disagree": 0}, "on_each_pair's_order": {"agree": 2, "disagree": 0, "too_close_to_tell": 1}}, "PBE0-D3(BJ) against ωB97M-V": {"on_each_member's_sign": {"agree": 3, "disagree": 0}, "on_each_pair's_order": {"agree": 2, "disagree": 0, "too_close_to_tell": 1}, "mean_difference": -0.11, "mean_absolute_difference_as_percent_of_the_mean_size": 1.4, "mean_absolute_difference_in_changes_between_members_as_percent_of_their_mean_size": 66.7}, "r²SCAN-D4 against ωB97M-V": {"on_each_member's_sign": {"agree": 3, "disagree": 0}, "on_each_pair's_order": {"agree": 2, "disagree": 0, "too_close_to_tell": 1}, "mean_difference": -0.207, "mean_absolute_difference_as_percent_of_the_mean_size": 2.7, "mean_absolute_difference_in_changes_between_members_as_percent_of_their_mean_size": 20.0}, "B2GP-PLYP-D3(BJ) against ωB97M-V": {"on_each_member's_sign": {"agree": 3, "disagree": 0}, "on_each_pair's_order": {"agree": 3, "disagree": 0}, "mean_difference": -0.227, "mean_absolute_difference_as_percent_of_the_mean_size": 2.9, "mean_absolute_difference_in_changes_between_members_as_percent_of_their_mean_size": 26.7}, "CCSD(T) against ωB97M-V": {"on_each_member's_sign": {"agree": 3, "disagree": 0}, "on_each_pair's_order": {"agree": 3, "disagree": 0}, "mean_difference": -0.153, "mean_absolute_difference_as_percent_of_the_mean_size": 2.0, "mean_absolute_difference_in_changes_between_members_as_percent_of_their_mean_size": 20.0}}}, {"quantity": "the adiabatic ionisation energy, in eV", "methods_and_checks": ["Single points in PySCF, in a triple-zeta basis with diffuse functions (quadruple zeta for CCSD(T)), on ωB97X-D3(BJ) structures, with a shared spin–orbit shift and, unless the value is vertical, zero-point energy. A member may never have been made. Each ion has the lowest form that any start reached. Other isomers weren't searched for, and may lie lower. The check that follows covers only the members that are marked as within it. On 23 measured adiabatic ionisation energies of transition metals' compounds (small oxides, carbonyls, Cp compounds and three monofluorides), ωB97M-V is off by a mean of 0.22 eV (2.9%), which passes the limit of 5% that was set beforehand, as do its trends."], "members": [{"member": "TaCl3", "note": "The methods disagree on the spin of TaCl3: the triplet is lower in PBE0-D3(BJ), by up to 0.03 eV. The relaxed TaCl3 is taken as the singlet in every method. In ωB97M-V, TaCl3 is a mixture of spins (⟨S²⟩ is 0.43, against 0.00 for a pure singlet), and no energy is corrected for that.", "ωB97M-V": 7.69, "PBE0-D3(BJ)": 7.52, "r²SCAN-D4": 7.49, "B2GP-PLYP-D3(BJ)": 7.5, "CCSD(T)": 7.59}, {"member": "TaCl2Br", "note": "The methods disagree on the spin of TaCl2Br: the singlet is lower in ωB97M-V, by up to 0.04 eV. The relaxed TaCl2Br is taken as the triplet in every method.", "ωB97M-V": 7.46, "PBE0-D3(BJ)": 7.39, "r²SCAN-D4": 7.29, "B2GP-PLYP-D3(BJ)": 7.28, "CCSD(T)": 7.38}, {"member": "TaClBr2", "note": "The methods disagree on the spin of TaClBr2: the singlet is lower in ωB97M-V, by up to 0.02 eV. The relaxed TaClBr2 is taken as the triplet in every method.", "ωB97M-V": 7.4, "PBE0-D3(BJ)": 7.32, "r²SCAN-D4": 7.22, "B2GP-PLYP-D3(BJ)": 7.2, "CCSD(T)": 7.3}], "agreement": {"margin": 0.05, "all methods": {"on_each_member's_sign": {"agree": 3, "disagree": 0}, "on_each_pair's_order": {"agree": 3, "disagree": 0}}, "PBE0-D3(BJ) against ωB97M-V": {"on_each_member's_sign": {"agree": 3, "disagree": 0}, "on_each_pair's_order": {"agree": 3, "disagree": 0}, "mean_difference": -0.107, "mean_absolute_difference_as_percent_of_the_mean_size": 1.4, "mean_absolute_difference_in_changes_between_members_as_percent_of_their_mean_size": 34.5}, "r²SCAN-D4 against ωB97M-V": {"on_each_member's_sign": {"agree": 3, "disagree": 0}, "on_each_pair's_order": {"agree": 3, "disagree": 0}, "mean_difference": -0.183, "mean_absolute_difference_as_percent_of_the_mean_size": 2.4, "mean_absolute_difference_in_changes_between_members_as_percent_of_their_mean_size": 10.3}, "B2GP-PLYP-D3(BJ) against ωB97M-V": {"on_each_member's_sign": {"agree": 3, "disagree": 0}, "on_each_pair's_order": {"agree": 3, "disagree": 0}, "mean_difference": -0.19, "mean_absolute_difference_as_percent_of_the_mean_size": 2.5, "mean_absolute_difference_in_changes_between_members_as_percent_of_their_mean_size": 6.9}, "CCSD(T) against ωB97M-V": {"on_each_member's_sign": {"agree": 3, "disagree": 0}, "on_each_pair's_order": {"agree": 3, "disagree": 0}, "mean_difference": -0.0933, "mean_absolute_difference_as_percent_of_the_mean_size": 1.2, "mean_absolute_difference_in_changes_between_members_as_percent_of_their_mean_size": 6.9}}}, {"quantity": "the adiabatic electron affinity, in eV", "methods_and_checks": ["Single points in PySCF, in a triple-zeta basis with diffuse functions (quadruple zeta for CCSD(T)), on ωB97X-D3(BJ) structures, with a shared spin–orbit shift and, unless the value is vertical, zero-point energy. A member may never have been made. Each ion has the lowest form that any start reached. Other isomers weren't searched for, and may lie lower. The check that follows covers only the members that are marked as within it. On 36 measured adiabatic electron affinities of transition metals' compounds (mostly oxides and carbonyls, with only two halides), ωB97M-V is off by a mean of 0.20 eV (9.8%), which passes the limit of 12% that was set beforehand, as do its trends."], "members": [{"member": "TaCl3", "note": "The methods disagree on the spin of TaCl3: the triplet is lower in PBE0-D3(BJ), by up to 0.03 eV. The relaxed TaCl3 is taken as the singlet in every method. In ωB97M-V, TaCl3 is a mixture of spins (⟨S²⟩ is 0.43, against 0.00 for a pure singlet), and no energy is corrected for that. Its own record has more doubts.", "ωB97M-V": 1.27, "PBE0-D3(BJ)": 1.42, "r²SCAN-D4": 1.28, "B2GP-PLYP-D3(BJ)": 1.24, "CCSD(T)": 1.3}, {"member": "TaCl2Br", "note": "The methods disagree on the spin of TaCl2Br: the singlet is lower in ωB97M-V, by up to 0.04 eV. The relaxed TaCl2Br is taken as the triplet in every method.", "ωB97M-V": 1.53, "PBE0-D3(BJ)": 1.54, "r²SCAN-D4": 1.47, "B2GP-PLYP-D3(BJ)": 1.44, "CCSD(T)": 1.53}, {"member": "TaClBr2", "note": "The methods disagree on the spin of TaClBr2: the singlet is lower in ωB97M-V, by up to 0.02 eV. The relaxed TaClBr2 is taken as the triplet in every method.", "ωB97M-V": 1.61, "PBE0-D3(BJ)": 1.61, "r²SCAN-D4": 1.54, "B2GP-PLYP-D3(BJ)": 1.5, "CCSD(T)": 1.61}], "agreement": {"margin": 0.05, "all methods": {"on_each_member's_sign": {"agree": 3, "disagree": 0}, "on_each_pair's_order": {"agree": 3, "disagree": 0}}, "PBE0-D3(BJ) against ωB97M-V": {"on_each_member's_sign": {"agree": 3, "disagree": 0}, "on_each_pair's_order": {"agree": 3, "disagree": 0}, "mean_difference": 0.0533, "mean_absolute_difference_as_percent_of_the_mean_size": 3.6, "mean_absolute_difference_in_changes_between_members_as_percent_of_their_mean_size": 44.1}, "r²SCAN-D4 against ωB97M-V": {"on_each_member's_sign": {"agree": 3, "disagree": 0}, "on_each_pair's_order": {"agree": 3, "disagree": 0}, "mean_difference": -0.04, "mean_absolute_difference_as_percent_of_the_mean_size": 3.2, "mean_absolute_difference_in_changes_between_members_as_percent_of_their_mean_size": 23.5}, "B2GP-PLYP-D3(BJ) against ωB97M-V": {"on_each_member's_sign": {"agree": 3, "disagree": 0}, "on_each_pair's_order": {"agree": 3, "disagree": 0}, "mean_difference": -0.0767, "mean_absolute_difference_as_percent_of_the_mean_size": 5.2, "mean_absolute_difference_in_changes_between_members_as_percent_of_their_mean_size": 23.5}, "CCSD(T) against ωB97M-V": {"on_each_member's_sign": {"agree": 3, "disagree": 0}, "on_each_pair's_order": {"agree": 3, "disagree": 0}, "mean_difference": 0.01, "mean_absolute_difference_as_percent_of_the_mean_size": 0.7, "mean_absolute_difference_in_changes_between_members_as_percent_of_their_mean_size": 8.8}}}, {"quantity": "the peak of the total cross section for ionisation by electrons, in Å²", "methods_and_checks": ["The binary-encounter-Bethe (BEB) model, on PySCF's Hartree–Fock orbitals with its threshold moved to DFT's ionisation energy, or on G₀W₀'s levels from ωB97X-D3(BJ). Both have core potentials beyond Ne. On 1 measured peak cross section of a transition metal's compound, BEB on Hartree–Fock's levels is off by 0.30 Å² (2.0%), but that is too few to judge."], "members": [{"member": "TaCl3", "note": "The methods disagree on the spin of TaCl3: the triplet is lower in PBE0-D3(BJ), by up to 0.03 eV. The relaxed TaCl3 is taken as the singlet in every method. In ωB97M-V, TaCl3 is a mixture of spins (⟨S²⟩ is 0.43, against 0.00 for a pure singlet), and no energy is corrected for that.", "BEB on Hartree–Fock's levels": 13.6, "BEB on G₀W₀'s levels": 15.2}, {"member": "TaCl2Br", "note": "The methods disagree on the spin of TaCl2Br: the singlet is lower in ωB97M-V, by up to 0.04 eV. The relaxed TaCl2Br is taken as the triplet in every method.", "BEB on Hartree–Fock's levels": 14.2, "BEB on G₀W₀'s levels": 16.2}, {"member": "TaClBr2", "note": "The methods disagree on the spin of TaClBr2: the singlet is lower in ωB97M-V, by up to 0.02 eV. The relaxed TaClBr2 is taken as the triplet in every method.", "BEB on Hartree–Fock's levels": 15.1, "BEB on G₀W₀'s levels": 17.1}], "agreement": {"BEB on G₀W₀'s levels against BEB on Hartree–Fock's levels": {"on_each_member's_sign": {"agree": 3, "disagree": 0}, "on_each_pair's_order": {"agree": 3, "disagree": 0}, "mean_difference": 1.87, "mean_absolute_difference_as_percent_of_the_mean_size": 13.1, "mean_absolute_difference_in_changes_between_members_as_percent_of_their_mean_size": 26.7}}}, {"quantity": "the mean static electronic polarisability, in Å³", "methods_and_checks": ["ωB97M-V without its VV10 term, in PySCF, with all electrons in x2c-TZVPPall and diffuse functions. The polarisability is the electronic part alone, from the dipole in small static fields. The check that follows covers only the members that are marked as within it. On 16 measured polarisabilities (of hydrides, halides, three metallocenes and OsO4), ωB97M-V is off by a mean of 0.31 Å³ (3.6%), which passes the limit of 6% that was set beforehand, as do its trends."], "members": [{"member": "TaCl3", "note": "The methods disagree on the spin of TaCl3: the triplet is lower in PBE0-D3(BJ), by up to 0.03 eV. The relaxed TaCl3 is taken as the singlet in every method. In ωB97M-V, TaCl3 is a mixture of spins (⟨S²⟩ is 0.43, against 0.00 for a pure singlet), and no energy is corrected for that.", "ωB97M-V": 13.2}, {"member": "TaCl2Br", "note": "The methods disagree on the spin of TaCl2Br: the singlet is lower in ωB97M-V, by up to 0.04 eV. The relaxed TaCl2Br is taken as the triplet in every method.", "ωB97M-V": 14.3}, {"member": "TaClBr2", "note": "The methods disagree on the spin of TaClBr2: the singlet is lower in ωB97M-V, by up to 0.02 eV. The relaxed TaClBr2 is taken as the triplet in every method.", "ωB97M-V": 15.6}]}]}